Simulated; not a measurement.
{"formula": "Y2Fe2Al", "space_group": "Immm", "property": "magnetocrystalline anisotropy and orbital moments", "method": {"name": "r²SCAN with spin–orbit coupling, in the projected form, by second variation, summed by tetrahedra", "program": "dft", "known_error": "On 20 ferromagnetic metals in our tests, given their measured structures and orders, it had the measured easy direction for 16 and the anisotropy constant within a factor of two for 10, but another order can reverse its sign. r²SCAN has no unique form for spins that can tilt. On 60 random magnets with small cells, in the DFT code but with smearing, older PAW data and coarser k-meshes, the spin–orbit part in its multicollinear form, which we trust less, differed from the projected form's by a median of 21%, and had the other sign for 6. In the projected form, second variation came within 10% of self-consistent runs for 56 of the 58 of those that had both."}, "notes": ["These values belong to the calculated collinear order, which may well not be the real one, and another order would have others.", "The anisotropy is for 0 K, and includes the dipolar energy. We haven't tested the orbital moments against measurements.", "The remaining notes are on the crystal's structure and ground state.", "r²SCAN puts the magnetic metals Cr, Fe and Co too low in energy beside many of their compounds, so one that has been made can seem unstable, most of all where that element is among its competing phases.", "r²SCAN can give a metal moments that are too large, or that the real one lacks, and can choose the wrong order."], "structure": {"cell": {"a": 4.292, "b": 5.339, "c": 8.747}, "sites": [["Y", "4i", 0, 0, 0.3038], ["Fe", "4g", 0, 0.2666, 0], ["Al", "2b", 0, 0.5, 0.5]], "relaxed_in": "r²SCAN", "starting_structure": "a calculated one from the Alexandria database"}, "values": {"anisotropy_constant_MJ_per_m3": 0.16, "anisotropy_energy_meV_per_magnetic_atom": 0.051, "easy_axis": "c", "hard_axis": "b", "direction_is_clear_of_the_k_point_error": true, "orbital_moments_μB": {"spins along c": {"Y": -0.006, "Fe": 0.051, "Al": -0.004}, "spins along a": {"Y": -0.002, "Fe": 0.05, "Al": -0.002}}}, "ground_state": {"method": "r²SCAN", "program": "dft", "energy_above_hull_meV_per_atom": 109, "magnetic_order": "antiferromagnetic"}, "notes_on_the_results": {"notes": ["In the calculated order, spins are parallel out to 4.29 Å, and opposed in all of the Fe–Fe pairs at 4.87 Å and in none at 4.96 Å. The real crystal's pattern can be another.", "Spin–orbit coupling is added to the collinear state by second variation. In r²SCAN the spin moments within atomic spheres are Y ±0.13, Fe ±2.46, Al ±0.09 μB.", "The easiest direction is c. Spins along a cost 0.051 meV per magnetic atom more, and along b, the hardest, 0.102. The barrier between the first two is K = 0.163 MJ/m³, to within about 0.010 from the k-points and how they are summed.", "In meV per magnetic atom, the energy along a less that along c is made of +0.070 from spin–orbit coupling in second variation with smearing, +0.004 from removing the smearing and −0.023 from the dipolar fields between the atoms (without a sample's shape). Half the change in each element's spin–orbit energy is Y +0.003, Fe +0.071, Al −0.001. That splits what two elements cause together equally between them, and would add up to the first part if second order were exact.", "Orbital moments are means over a site's atoms, projected on orthogonalised (Löwdin) atomic orbitals, in second variation, and positive where parallel to the atom's spin.", "The dipolar part is summed over the spin density of the run without spin–orbit coupling. It leaves out each atom's field on itself, taking an atom to be all the points that lie nearest to it. With touching spheres as the atoms, it would be −0.026 meV per magnetic atom, in place of −0.023.", "In its projected form, r²SCAN sees the spin density only along the direction that is being tested, so a tilt of the spins away from that direction has no exchange field.", "The finest k-mesh has 1,728 points. The directions' energies are summed on it by tetrahedra, which have no smearing but converge more slowly with the k-mesh. The density, the spin and orbital moments and the elements' shares have a Gaussian smearing of 0.1 eV. The PAW data and the cutoff, of 561 eV, are the defaults of the DFT code."]}, "run_times": {"this_property": ["r²SCAN single point (10 atoms, 216 k-points, spin-polarised): 23 s on 4 vCPUs (Intel Xeon).", "NumPy and SciPy, dipolar sum over the spin density: 6 s on 4 vCPUs (Intel Xeon).", "r²SCAN single point with force-theorem magnetic anisotropy, continued from the converged state (10 atoms, 216 k-points, 1,728-point k-mesh for the non-self-consistent bands, spin-polarised): 5.0 min on 4 vCPUs (Intel Xeon).", "Together these used 22 vCPU-minutes."]}}